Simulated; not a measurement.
{"formula": "Ba2PtAu3", "space_group": "Pmm2", "property": "plasma frequency and Fermi velocity", "method": {"name": "r²SCAN", "program": "The DFT code and BoltzTraP2 26.3.1", "known_error": "In our tests on 28 metals, its plasma frequencies missed the measured ones by 13% in the median and were mostly too high, most of all in the magnets Fe and FeSn, at 1.7 and 2.6 times the measured."}, "notes": ["BoltzTraP2 interpolated the bands from 1440 irreducible k-points. The sums over the Fermi surface are at 300 K, without spin–orbit coupling. The plasma frequency is Drude's, unscreened. All electrons are taken to have one mean free path λ, which isn't calculated. Correlations that make electrons heavier are left out."], "structure": {"cell": {"a": 4.294, "b": 4.734, "c": 8.212}, "sites": [["Ba", "1a", 0, 0, 0], ["Ba", "1b", 0, 0.5, 0.4773], ["Pt", "1c", 0.5, 0, 0.3172], ["Au", "1c", 0.5, 0, 0.6458], ["Au", "1d", 0.5, 0.5, 0.1591], ["Au", "1d", 0.5, 0.5, 0.8218]], "relaxed_in": "r²SCAN", "starting_structure": "a calculated one from the Alexandria database"}, "values": {"plasma_frequency_eV": 3.63, "rms_fermi_velocity_1e5_m_per_s": 6.84, "resistivity_times_mean_free_path_1e-16_ohm_m2": 26.7, "lowest_plasma_frequency_eV": 2.78, "highest_plasma_frequency_eV": 4.17, "resistivity_times_mean_free_path_along_best_axis_1e-16_ohm_m2": 19.4, "resistivity_times_mean_free_path_along_worst_axis_1e-16_ohm_m2": 52.4}, "ground_state": {"method": "r²SCAN", "program": "dft", "energy_above_hull_meV_per_atom": 40, "magnetic_order": "none"}, "notes_on_the_results": {"notes": ["The plasma frequency is 4.17 eV along b, 3.80 along c and 2.78 along a, with a root mean square of 3.63. On their own k-mesh, these sums have 0.30 states per eV and atom at the Fermi level.", "The resistivity times λ is 19.4 × 10⁻¹⁶ Ω m² along b, 23.8 along c and 52.4 along a, with a harmonic mean of 26.7."]}, "run_times": {"this_property": ["r²SCAN single point with band energies (6 atoms, 280 k-points, bands at 90 k-points): 23 s on 4 vCPUs (AMD EPYC).", "r²SCAN single point with band energies, 6 runs (6 atoms, 280 k-points): from 12 s (bands at 224 k-points) to 34 s (bands at 1,440 k-points) on 16 vCPUs (AMD EPYC), summing to 1.8 min.", "BoltzTraP2, band interpolation and Boltzmann transport, 4 runs (6 atoms, 4 bands): from 6 s (90 irreducible k-points) to 14 s (1,440 irreducible k-points) on 4 vCPUs (AMD EPYC), summing to 33 s.", "Together these used 32 vCPU-minutes."]}}